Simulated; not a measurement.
{"formula": "YSc2Ir3", "space_group": "P4/mmm", "property": "optical response and colour of a metal", "method": {"name": "r²SCAN", "program": "dft", "known_error": "In our tests on 21 metals, its reflectance near 633 nm missed the measured one by 4 percentage points in the median, but by 19 to 28 in copper, TiN and AuAl₂, and in an earlier test by 38 in VN."}, "notes": ["The spectrum is that of independent particles, without local fields or spin–orbit coupling. The free electrons' damping isn't calculated, but taken as 0.1 eV. The transitions between bands are smeared by 0.1 eV, and their lifetimes, which would smooth peaks and dips, are left out.", "A reflectance is a flat surface's at normal incidence, and the colour is that of its mirror reflection in daylight. They and ε are means over polarisations. The film is free-standing and has that mean ε, and the sunlight is AM1.5G. The sphere is far smaller than the wavelength, and a value for a range is a mean over photon energy. The dip is the lowest clear local minimum from 390 to 750 nm, and its place is only rough.", "The lowest plasmon is taken as the first energy at which ε₁ rises through zero with an ε₂ under 2, or under 5 if that zero is sharp. The strongest peak of energy loss can lie far higher. Over 8 eV ε₁ often grazes zero, so the plasmon can be many eV wide, and another zero could have counted. Its energy hasn't been tested against measurement."], "values": {"unscreened_plasma_energy_of_free_electrons_eV": 5.17, "least_unscreened_plasma_energy_over_polarisations_eV": 4.5, "polarisation_of_plasmon_and_onset": "along c", "lowest_plasmon_eV": 12.49, "interband_onset_eV": null, "reflectance_percent": {"450 nm": 34, "550 nm": 52, "633 nm": 65, "650 nm": 67}, "permittivity_at_633_nm": {"ε1": -9.2, "ε2": 12}, "dip_in_reflectance": {"wavelength_nm": 400, "reflectance_percent": 30}, "interband_ε2": {"0.5 eV": 61, "0.75 eV": 64, "1 eV": 58, "1.25 eV": 35, "1.5 eV": 23, "2 eV": 11, "3 eV": 7.2, "5 eV": 15}, "plasmonic_quality_−ε1/ε2_at_633_nm": 0.8, "colour_CIELAB": {"L*": 78, "a*": 4, "b*": 22, "C*": 22}, "sunlight_absorbed_by_an_opaque_piece_percent": 37, "daylight_through_a_10_nm_film_percent": 41, "width_of_hyperbolic_range_eV": 0.0, "absorption_of_a_small_sphere_in_water_um2_per_um3": {"400 to 700 nm": 23, "700 to 1350 nm": 3.8}, "mean_interband_ε2_from_800_to_2500_nm": 49}, "structure": {"cell": {"a": 3.231, "c": 10.139}, "sites": [["Y", "1a", 0, 0, 0], ["Sc", "2g", 0, 0, 0.3399], ["Ir", "1d", 0.5, 0.5, 0.5], ["Ir", "2h", 0.5, 0.5, 0.1854]], "relaxed_in": "r²SCAN", "starting_structure": "a calculated one from the Alexandria database"}, "ground_state": {"method": "r²SCAN", "program": "dft", "energy_above_hull_meV_per_atom": 24, "magnetic_order": "none"}, "notes_on_the_results": {"notes": ["The free electrons' plasma energy is 5.17 eV (4.5 across c and 6.3 along c). The plasmon is given for light polarised along c, where the crystal conducts best. That polarisation's ε₁ first rises through zero at 2.50 eV, but with an ε₂ of 6.0 that is too damped to count as a plasmon. The lowest zero that is sharp, or has little loss, is the plasmon at 12.49 eV.", "Up to 8 eV, the mean ε₂ of the transitions between bands has local peaks of 66 at 0.7 eV and 18 at 4.6 eV. For light polarised along c, the ε₂ of the transitions between bands is already over 1 at 0.3 eV, the lowest energy that is looked at, so no onset is given. A clear window, in which it stays under 1 just above the plasmon, is looked for only where the plasmon lies under 5 eV.", "At 633 nm, depending on the polarisation, it reflects 64% across c and 67% along c, a contrast of 3 points.", "Between 0.5 and 5 eV, a small sphere of it in water absorbs with its most prominent peak at 2.44 eV, where its cross-section for each volume is 32 μm² per μm³ and ε is −0.92 + 6.0i for the polarisation that absorbs most. The sphere's plasmon needs ε₁ near −3.5 and a small ε₂.", "From 0.49 eV to 0.81 eV, ε₁ is negative for one polarisation and positive for another, and that is the widest of several such stretches. But to count as hyperbolic it has to be larger in size than ε₂ in both, and no such range is 0.05 eV wide. Within that stretch it comes nearest at 0.56 eV, where ε is 6.9 + 81i across c and −103 + 79i along c."]}, "run_times": {"this_property": ["r²SCAN single point with independent-particle optics (6 atoms, 588 k-points, 147-point k-mesh for the optics, 105 bands, k·p interpolation between the k-points): 53 s on 4 vCPUs (AMD EPYC)."]}}